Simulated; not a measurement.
{"formula": "BaAuGa3", "space_group": "Cmcm", "property": "optical response and colour of a metal", "method": {"name": "r²SCAN", "program": "dft", "known_error": "In our tests on 21 metals, its reflectance near 633 nm missed the measured one by 4 percentage points in the median, but by 19 to 28 in copper, TiN and AuAl₂, and in an earlier test by 38 in VN."}, "notes": ["The spectrum is that of independent particles, without local fields or spin–orbit coupling. The free electrons' damping isn't calculated, but taken as 0.1 eV. The transitions between bands are smeared by 0.1 eV, and their lifetimes, which would smooth peaks and dips, are left out.", "A reflectance is a flat surface's at normal incidence, and the colour is that of its mirror reflection in daylight. They and ε are means over polarisations. The film is free-standing and has that mean ε, and the sunlight is AM1.5G. The sphere is far smaller than the wavelength, and a value for a range is a mean over photon energy. The dip is the lowest clear local minimum from 390 to 750 nm, and its place is only rough.", "r²SCAN puts the filled d bands of Au too high, so any transitions from them begin too low, in a true metal by some tenths of an eV.", "The lowest plasmon is taken as the first energy at which ε₁ rises through zero with an ε₂ under 2, or under 5 if that zero is sharp. The strongest peak of energy loss can lie far higher. Over 8 eV ε₁ often grazes zero, so the plasmon can be many eV wide, and another zero could have counted. Its energy hasn't been tested against measurement."], "caution": "The crystal's structure or ground state is in some doubt; see the notes after the results.", "values": {"unscreened_plasma_energy_of_free_electrons_eV": 4.94, "least_unscreened_plasma_energy_over_polarisations_eV": 4.36, "polarisation_of_plasmon_and_onset": "along c", "lowest_plasmon_eV": 11.62, "interband_onset_eV": null, "reflectance_percent": {"450 nm": 53, "550 nm": 53, "633 nm": 57, "650 nm": 58}, "permittivity_at_633_nm": {"ε1": -5.4, "ε2": 17}, "dip_in_reflectance": {"wavelength_nm": 490, "reflectance_percent": 50}, "interband_ε2": {"0.5 eV": 44, "0.75 eV": 36, "1 eV": 34, "1.25 eV": 32, "1.5 eV": 23, "2 eV": 16, "3 eV": 14, "5 eV": 5.8}, "plasmonic_quality_−ε1/ε2_at_633_nm": 0.32, "colour_CIELAB": {"L*": 78, "a*": 3, "b*": 1, "C*": 3}, "sunlight_absorbed_by_an_opaque_piece_percent": 39, "daylight_through_a_10_nm_film_percent": 29, "width_of_hyperbolic_range_eV": 0.0, "absorption_of_a_small_sphere_in_water_um2_per_um3": {"400 to 700 nm": 17, "700 to 1350 nm": 5.4}, "mean_interband_ε2_from_800_to_2500_nm": 33}, "structure": {"cell": {"a": 6.553, "b": 10.876, "c": 6.295}, "sites": [["Ba", "4c", 0, 0.2374, 0.25], ["Au", "4c", 0, 0.888, 0.25], ["Ga", "4c", 0, 0.6419, 0.25], ["Ga", "8e", 0.274, 0, 0]], "relaxed_in": "r²SCAN", "starting_structure": "a guess, made by putting other elements into another crystal's structure, and relaxing or resizing it with learned potentials"}, "ground_state": {"method": "r²SCAN", "program": "dft", "energy_above_hull_meV_per_atom": 0, "magnetic_order": "none"}, "notes_on_the_results": {"notes": ["The free electrons' plasma energy is 4.94 eV (4.9 along a, 4.4 along b and 5.5 along c). The plasmon is given for light polarised along c, where the crystal conducts best. With the transitions between bands, the lowest plasmon lies at 11.62 eV, where that polarisation's ε₁ rises through zero and ε₂, with the free electrons' part, is 0.79.", "For light polarised along c, the ε₂ of the transitions between bands is already over 1 at 0.3 eV, the lowest energy that is looked at, so no onset is given. A clear window, in which it stays under 1 just above the plasmon, is looked for only where the plasmon lies under 5 eV.", "At 633 nm, by axis, ε is −7.2 + 18i along a, 0.65 + 14i along b and −9.6 + 18i along c. Depending on the polarisation, it reflects 61% along a, 47% along b and 64% along c, a contrast of 17 points.", "The absorption of a small sphere of it in water has no strong, clear peak between 0.5 and 5 eV, but rises to 99 μm² per μm³ by 5 eV. The sphere's plasmon needs ε₁ near −3.5 and a small ε₂.", "From 1.73 eV to 2.99 eV, ε₁ is negative for one polarisation and positive for another. But to count as hyperbolic it has to be larger in size than ε₂ in both, and no such range is 0.05 eV wide. Within that stretch it comes nearest at 2.36 eV, where ε is −5.5 + 16i along a, 3.4 + 14i along b and −3.9 + 13i along c.", "The remaining notes are on the crystal's structure and ground state.", "Learned potentials relaxed some other structures of this formula and put them higher, and DFT didn't calculate them, so one may still be lower."]}, "run_times": {"this_property": ["r²SCAN single point with independent-particle optics (10 atoms, 256 k-points, 64-point k-mesh for the optics, 144 bands, k·p interpolation between the k-points): 91 s on 4 vCPUs (AMD EPYC)."]}}